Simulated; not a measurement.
{"material": "NiAl(110) on Ti₂N(110) (anti-rutile structure)", "family": "metal films on conducting carbides and nitrides", "design": {"metal": "NiAl(110)", "substrate": "Ti2N(110)"}, "interface": "NiAl(110) on Ti₂N(110) (anti-rutile structure)", "metal_structure": "caesium chloride", "model": "A clean film on a clean face, at 0 K. It is strained to a common cell with at least six of its atoms to a layer, and never to a smaller one or a multiple of that, even where the two lattices match, so it usually meets the face at many different sites. The work of adhesion is the work to part them, or twice the metal's surface energy if that is less. The contact angle follows from it by the Young–Dupré equation.", "method": "r²SCAN+rVV10 with PAW at 450 eV, in the DFT code. The learned potential PET-MAD searched for the face's reconstruction and the film's placing, and DFT relaxed the lowest that it found, with the ceramic's lower half held and the film's outer layers rigid. There is no dipole correction. Each material's crystal and surface energy, and an insulator's band edges, were calculated once beforehand, and aren't among this design's timed runs.", "check_against_measurements": {"summary": "The work of adhesion was compared with published wetting, mostly read at second hand (Samsonov 1980, Xiao 1996, Nicholas 1998, Frage 2002, and others). Nearly all is of liquid drops, whose works were divided by 0.78, the median ratio of the liquids' measured tensions to the calculated surface energies. Only six pairs on these crystals were scored, too few for a verdict. Changes between Ag, Cu, Co and Ni on TiN were 0.89 J/m² off, against 1.68 for predicting none. The one change of substrate was 2.7 J/m² off, against a single doubtful angle for Co on ZrN, so the least change is supported only for a change of metal. On TiN and TiC, Ag, Cu, Co and Sn came out 0.5 to 1.2 J/m² too high. Pairs that reacted in the laboratory or were disputed were left out, though some are allowed here, such as Co on TiC. The angle was not scored, and the height is unchecked. Those six are all on the rock salt structure. Two that were found later, Cu on Mo₂C and Ag on Ti₂SnC, were missed by 0.1 and 0.2 J/m². The second was calculated to wet fully, so its value is just twice silver's surface energy. The other structures are unchecked, as are films of Sb, Bi and compounds.", "properties": {"work of adhesion": {"bar": "missed, with an error in a change of 1.30 J/m² where at most 0.45 was allowed, on 4 independent changes where 8 were needed", "least_change_taken_as_resolved": "1.5 J/m²"}}}, "warnings": ["The film is perfectly ordered, and none of its elements is let gather at a face. Its contact angle is only formal."], "caution": "Some of these results are doubtful; see the notes after them.", "work_of_adhesion_J_per_m2": 2.9, "work_to_part_J_per_m2": 2.9, "work_to_part_before_sides_relax_J_per_m2": 3.86, "work_to_part_by_PET_MAD_J_per_m2": 2.31, "given_back_as_sides_relax_J_per_m2": {"film": 0.81, "ceramic": 0.16}, "contact_angle_degrees": 63, "metal_surface_energy_J_per_m2": 2.0, "ceramic_surface_energy_mean_of_both_faces_J_per_m2": 2.87, "first_layer_above_highest_ceramic_atom_angstrom": 1.76, "first_layer_to_nearest_ceramic_atom": {"Al–Ti": {"least_angstrom": 2.64, "mean_angstrom": 2.71, "film_atoms": 6, "film_atoms_near_the_least": 6, "near_means_within_angstrom": 0.35}, "Al–N": {"least_angstrom": 2.15, "mean_angstrom": 3.08, "film_atoms": 6, "film_atoms_near_the_least": 2, "near_means_within_angstrom": 0.35}, "Ni–Ti": {"least_angstrom": 2.34, "mean_angstrom": 2.69, "film_atoms": 6, "film_atoms_near_the_least": 4, "near_means_within_angstrom": 0.35}, "Ni–N": {"least_angstrom": 3.4, "mean_angstrom": 3.65, "film_atoms": 6, "film_atoms_near_the_least": 4, "near_means_within_angstrom": 0.35}}, "in_the_top_angstrom_of_a_cell_of_the_bare_face": "1 Ti", "area_angstrom2": 63.1, "film_principal_strains": [-0.0268, -0.0644], "angle_as_laid_between_film_shortest_in_plane_bond_and_face_shortest_repeat_degrees": 30.0, "k_mesh": [4, 3, 1], "crystals": ["Ti₂N is indexed in P42/mnm, with a = 4.925 Å, c = 3.019 Å, as DFT relaxed it. It started from the Crystallography Open Database's entry 1100031, which PET-MAD relaxed first.", "NiAl is indexed in Pm-3m, with a = 2.857 Å, as DFT relaxed it. It started from the Crystallography Open Database's entry 9008802, which PET-MAD relaxed first."], "structure_relaxed_by_PET_MAD": {"cell_angstrom": [[-6.965, 3.019, 0.0], [0.0, -9.056, 0.0], [0.0, 0.0, 28.819]], "elements": ["Ti", "Ti", "Ti", "N", "N", "N", "Ti", "Ti", "Ti", "Ti", "Ti", "Ti", "N", "N", "N", "Ti", "Ti", "Ti", "Ti", "Ti", "Ti", "Ti", "Ti", "Ti", "Ti", "Ti", "Ti", "N", "N", "N", "N", "N", "N", "Ti", "Ti", "Ti", "Ti", "Ti", "Ti", "N", "N", "N", "Ti", "Ti", "Ti", "Ti", "Ti", "Ti", "N", "N", "N", "Ti", "Ti", "Ti", "Al", "Al", "Al", "Al", "Al", "Al", "Ni", "Ni", "Ni", "Ni", "Ni", "Ni", "Al", "Al", "Al", "Al", "Al", "Al", "Ni", "Ni", "Ni", "Ni", "Ni", "Ni", "Al", "Al", "Al", "Al", "Al", "Al", "Ni", "Ni", "Ni", "Ni", "Ni", "Ni", "Al", "Al", "Al", "Al", "Al", "Al", "Ni", "Ni", "Ni", "Ni", "Ni", "Ni"], "positions_angstrom": [[-3.482, -6.04, 5.5], [-3.482, -3.021, 5.5], [-3.482, -0.002, 5.5], [-3.484, -4.53, 6.791], [-3.484, -1.511, 6.791], [-3.484, 1.507, 6.791], [-5.59, -4.53, 6.793], [-5.59, -1.511, 6.793], [-5.59, 1.507, 6.793], [-1.378, -4.53, 6.791], [-1.378, -1.511, 6.791], [-1.378, -7.548, 6.791], [-0.001, -6.039, 6.722], [-0.001, -3.02, 6.722], [-0.001, -0.002, 6.722], [-3.483, -6.038, 8.202], [-3.483, -3.02, 8.202], [-3.483, -0.001, 8.202], [-0.001, -6.037, 8.864], [-0.001, -3.019, 8.864], [-0.001, -0.0, 8.864], [-2.067, -4.528, 10.272], [-2.067, -1.509, 10.272], [-2.067, -7.546, 10.272], [-4.898, -4.528, 10.272], [-4.898, -1.509, 10.272], [-4.898, 1.509, 10.272], [0.0, -4.528, 10.272], [0.0, -1.509, 10.272], [0.0, -7.546, 10.272], [-3.482, -6.037, 10.272], [-3.482, -3.019, 10.272], [-3.482, 0.0, 10.272], [0.008, -6.037, 11.7], [-0.003, -3.018, 11.699], [0.001, 0.0, 11.697], [-3.506, -6.029, 12.339], [-3.481, -3.019, 12.322], [-3.455, -0.012, 12.338], [-3.507, -4.535, 13.731], [-3.456, -1.503, 13.73], [-3.482, 1.508, 13.768], [-5.616, -4.552, 14.057], [-5.569, -1.55, 13.725], [-5.558, 1.542, 13.747], [-1.395, -4.487, 13.724], [-1.346, -1.483, 14.062], [-1.404, -7.58, 13.752], [-0.025, -6.052, 13.836], [0.028, -3.002, 13.838], [0.003, -0.0, 13.741], [-3.323, -6.016, 15.096], [-3.48, -3.019, 15.011], [-3.643, -0.023, 15.095], [-6.47, -0.154, 15.944], [-9.85, 1.252, 17.256], [-7.467, -2.866, 15.943], [-4.084, -4.269, 17.254], [-8.628, -5.388, 16.869], [-5.304, -6.688, 16.876], [-7.51, 1.531, 17.225], [-4.16, 0.332, 17.375], [-8.754, -0.9, 16.643], [-5.176, -2.116, 16.634], [-9.765, -3.349, 17.376], [-6.425, -4.552, 17.227], [-8.065, 0.378, 19.213], [-4.767, -1.049, 19.188], [-9.166, -1.973, 19.194], [-5.862, -3.404, 19.218], [-10.446, -4.53, 19.303], [-6.966, -6.04, 19.135], [-5.797, 1.034, 19.253], [-9.292, 2.462, 19.24], [-6.967, -1.52, 18.185], [-10.447, -0.002, 19.349], [-8.131, -4.055, 19.25], [-4.637, -5.487, 19.238], [-6.384, -0.255, 21.299], [-9.866, 1.254, 21.299], [-7.544, -2.771, 21.299], [-4.062, -4.28, 21.299], [-8.705, -5.286, 21.299], [-5.223, -6.795, 21.299], [-7.544, 1.757, 21.299], [-4.062, 0.248, 21.299], [-8.705, -0.758, 21.299], [-5.223, -2.268, 21.299], [-9.866, -3.274, 21.299], [-6.384, -4.783, 21.299], [-8.125, 0.5, 23.319], [-4.642, -1.01, 23.319], [-9.286, -2.016, 23.319], [-5.803, -3.525, 23.319], [-10.446, -4.532, 23.319], [-6.964, -6.041, 23.319], [-5.803, 1.003, 23.319], [-9.286, 2.512, 23.319], [-6.964, -1.513, 23.319], [-10.446, -0.004, 23.319], [-8.125, -4.028, 23.319], [-4.642, -5.538, 23.319]]}, "structure_relaxed_by_DFT": {"cell_angstrom": [[-6.965, 3.019, 0.0], [0.0, -9.056, 0.0], [0.0, 0.0, 28.819]], "elements": ["Ti", "Ti", "Ti", "N", "N", "N", "Ti", "Ti", "Ti", "Ti", "Ti", "Ti", "N", "N", "N", "Ti", "Ti", "Ti", "Ti", "Ti", "Ti", "Ti", "Ti", "Ti", "Ti", "Ti", "Ti", "N", "N", "N", "N", "N", "N", "Ti", "Ti", "Ti", "Ti", "Ti", "Ti", "N", "N", "N", "Ti", "Ti", "Ti", "Ti", "Ti", "Ti", "N", "N", "N", "Ti", "Ti", "Ti", "Al", "Al", "Al", "Al", "Al", "Al", "Ni", "Ni", "Ni", "Ni", "Ni", "Ni", "Al", "Al", "Al", "Al", "Al", "Al", "Ni", "Ni", "Ni", "Ni", "Ni", "Ni", "Al", "Al", "Al", "Al", "Al", "Al", "Ni", "Ni", "Ni", "Ni", "Ni", "Ni", "Al", "Al", "Al", "Al", "Al", "Al", "Ni", "Ni", "Ni", "Ni", "Ni", "Ni"], "positions_angstrom": [[-3.482, -6.04, 5.5], [-3.482, -3.021, 5.5], [-3.482, -0.002, 5.5], [-3.484, -4.53, 6.791], [-3.484, -1.511, 6.791], [-3.484, 1.507, 6.791], [-5.59, -4.53, 6.793], [-5.59, -1.511, 6.793], [-5.59, 1.507, 6.793], [-1.378, -4.53, 6.791], [-1.378, -1.511, 6.791], [-1.378, -7.548, 6.791], [-0.001, -6.039, 6.722], [-0.001, -3.02, 6.722], [-0.001, -0.002, 6.722], [-3.483, -6.038, 8.202], [-3.483, -3.02, 8.202], [-3.483, -0.001, 8.202], [-0.001, -6.037, 8.864], [-0.001, -3.019, 8.864], [-0.001, -0.0, 8.864], [-2.067, -4.528, 10.272], [-2.067, -1.509, 10.272], [-2.067, -7.546, 10.272], [-4.898, -4.528, 10.272], [-4.898, -1.509, 10.272], [-4.898, 1.509, 10.272], [0.0, -4.528, 10.272], [0.0, -1.509, 10.272], [0.0, -7.546, 10.272], [-3.482, -6.037, 10.272], [-3.482, -3.019, 10.272], [-3.482, 0.0, 10.272], [0.009, -6.038, 11.693], [-0.01, -3.018, 11.693], [-0.0, 0.0, 11.687], [-3.514, -6.029, 12.333], [-3.483, -3.019, 12.32], [-3.453, -0.009, 12.333], [-3.511, -4.539, 13.709], [-3.456, -1.5, 13.708], [-3.483, 1.509, 13.752], [-5.629, -4.551, 14.034], [-5.572, -1.536, 13.707], [-5.563, 1.534, 13.753], [-1.395, -4.501, 13.706], [-1.338, -1.487, 14.038], [-1.404, -7.572, 13.75], [-0.024, -6.046, 13.836], [0.021, -3.01, 13.835], [-0.001, -0.001, 13.764], [-3.33, -6.009, 15.085], [-3.484, -3.019, 14.992], [-3.637, -0.03, 15.084], [-6.455, -0.137, 15.93], [-9.862, 1.248, 17.247], [-7.476, -2.883, 15.924], [-4.069, -4.266, 17.249], [-8.588, -5.376, 16.788], [-5.343, -6.697, 16.79], [-7.54, 1.529, 17.178], [-4.126, 0.361, 17.344], [-8.746, -0.909, 16.573], [-5.185, -2.109, 16.572], [-9.801, -3.376, 17.345], [-6.392, -4.543, 17.181], [-8.066, 0.371, 19.163], [-4.773, -1.052, 19.129], [-9.166, -1.97, 19.137], [-5.857, -3.4, 19.172], [-10.445, -4.53, 19.276], [-6.966, -6.038, 19.062], [-5.794, 1.036, 19.204], [-9.286, 2.464, 19.206], [-6.973, -1.531, 18.162], [-10.446, 0.001, 19.347], [-8.133, -4.054, 19.202], [-4.643, -5.488, 19.205], [-6.383, -0.253, 21.259], [-9.866, 1.256, 21.259], [-7.544, -2.768, 21.259], [-4.062, -4.278, 21.259], [-8.705, -5.284, 21.259], [-5.222, -6.793, 21.259], [-7.544, 1.759, 21.259], [-4.062, 0.25, 21.259], [-8.705, -0.756, 21.259], [-5.222, -2.265, 21.259], [-9.866, -3.272, 21.259], [-6.383, -4.781, 21.259], [-8.124, 0.502, 23.28], [-4.642, -1.008, 23.28], [-9.285, -2.014, 23.28], [-5.803, -3.523, 23.28], [-10.446, -4.529, 23.28], [-6.964, -6.038, 23.28], [-5.803, 1.005, 23.28], [-9.285, 2.514, 23.28], [-6.964, -1.511, 23.28], [-10.446, -0.001, 23.28], [-8.124, -4.026, 23.28], [-4.642, -5.536, 23.28]]}, "notes_on_the_results": {"known_limit": "The work to part is the strained film's, while the metal's surface energy is the unstrained one. The contact angle, the cap on the work of adhesion and any interface energy therefore mix the two, and may be biased where the strain changes the film's area by over 5%, as it does in this cell. The size of that bias wasn't calculated. ", "warnings": ["In every placing that PET-MAD tried, some atom left its layer, so this interface is not abrupt."]}, "run_times": ["search of a film's placings with PET-MAD (102 atoms): 66 s on 16 vCPUs (Intel Xeon).", "r²SCAN+rVV10 relaxation of a slab, 5 runs (48 to 102 atoms): 24 to 468 s each on 16 vCPUs (AMD EPYC)."]}